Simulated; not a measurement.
{"formula": "W3Mn8Al", "space_group": "P3m1", "property": "orbital make-up of the electronic states", "method": {"name": "r²SCAN, with Löwdin's projections of the states", "program": "our DFT code", "known_error": "In our tests on 61 crystals, our DFT code and VASP agreed within 0.05 eV on a centre and 1 point on a share nine times in ten, but another choice of orbitals often changes a share by 10 to 60% of itself, and typically moves a centre by 0.1 eV, or by 0.3 for an early metal's d and 0.7 for a metal's p."}, "notes": ["Our DFT code projects the states on free atoms' orbitals, made orthogonal by Löwdin's method, and our own script averages over energy, so counts and shares are approximate.", "A shell's centre is the mean energy of the middle 80% of its filled states, over all its element's atoms, and its marks are the means around their 10% and 90% points. Its count includes its share of the bonds, so a formally empty shell has one too.", "Energies are from the Fermi level, and states are counted down to −12 eV, or −17 for W 5d and Al 3p. A shell may have gaps between its marks, so its centre is a mean and needn't be a level. Weight in a distant band can pull a mark far out, and the centre too.", "Densities of states are of both spins, and are converged to about 5%, except beside narrow peaks and in dips. Those at the Fermi level are averaged over about 0.1 eV, so beside a steep edge they take in its tail.", "The rest of the states lies in shells that aren't named, such as most elements' outer s, or in no orbital, as between the atoms. Most metals' empty p shells aren't projected on, so their neighbours' counts and shares take in part of that weight.", "These states are calculated without spin–orbit coupling, which would split W 5d.", "The remaining notes are on the crystal's structure and ground state.", "A non-collinear magnetic order, of which none was calculated, may be lower.", "r²SCAN can give a metal moments that are too large, or that the real one lacks, and can choose the wrong order."], "caution": "The crystal's structure or ground state is in some doubt; see the notes after the results.", "structure": {"cell": {"a": 4.841, "c": 7.777}, "sites": [["W", "1a", 0, 0, 0], ["W", "1a", 0, 0, 0.3548], ["W", "1b", "1/3", "2/3", 0.4871], ["Mn", "1c", "2/3", "1/3", 0.4195], ["Mn", "1c", "2/3", "1/3", 0.9197], ["Mn", "3d", 0.4941, 0.5059, 0.1705], ["Mn", "3d", 0.8397, 0.1603, 0.6728], ["Al", "1b", "1/3", "2/3", 0.8545]], "relaxed_in": "r²SCAN", "starting_structure": "a calculated one, made by putting other elements into a structure from the Materials Project or the Crystallography Open Database and relaxing it with the learned potential PET-OMat"}, "values": {"filled_shells": {"W 5d": {"electrons_per_atom": 5.1, "centre_eV": -2.56, "lower_mark_eV": -4.9, "upper_mark_eV": -0.6}, "Mn 3d": {"electrons_per_atom": 5.8, "centre_eV": -2.76, "lower_mark_eV": -4.6, "upper_mark_eV": -0.8}, "Al 3p": {"electrons_per_atom": 2.7, "centre_eV": -3.74, "lower_mark_eV": -6.3, "upper_mark_eV": -1.2}}, "states_at_the_fermi_level_per_eV_per_atom": 0.77, "mean_states_per_eV_per_atom_in_ranges_from_the_fermi_level": {"−1.5 to 0 eV": 0.91, "−0.3 to 0 eV": 0.75, "0 to 0.3 eV": 0.74, "0 to 1.5 eV": 0.94}, "shares_at_the_fermi_level_percent": {"Mn 3d": 60, "W 5d": 29, "Al 3p": 2, "the rest": 9}, "states_at_the_fermi_level_per_eV_per_atom_of_its_element": {"W 5d": 0.9, "Mn 3d": 0.7, "Al 3p": 0.15}}, "ground_state": {"method": "r²SCAN", "program": "our DFT code", "energy_above_hull_meV_per_atom": 126, "magnetic_order": "antiferromagnetic"}, "notes_on_the_results": {"notes": ["Within 1.5 eV of the Fermi level the density of states, per eV and atom and averaged over about 0.1 eV, is highest (1.25) at the upper end of that range. Within 1.5 eV of the Fermi level it is lowest (0.69) at +0.15 eV.", "The remaining notes are on the crystal's structure and ground state.", "In its magnetic order, a distortion strains the crystal by up to 0.7% and shifts atoms by up to 0.07 Å, which is averaged out in the structure that is given."]}, "run_times": {"this_property": ["Our DFT code, r²SCAN single point with density of states (24 atoms, 175 k-points, 1,008-point k-mesh for the density of states, spin-polarised): 11 min on 16 vCPUs (AMD EPYC)."]}}